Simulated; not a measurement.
{"formula": "Tl5SbS4Cl2", "space_group": "Amm2", "property": "band gap", "method": {"name": "HSE06, without phonons or spin–orbit coupling, but for the values that name the coupling", "program": "dft", "known_error": "In our tests on 150 semiconductors to which it gave 1 to 4 eV, HSE06 missed the measured gap by 0.3 eV on average, and was up to about 1 eV too narrow in ionic ones."}, "notes": ["HSE06's band edges were sought on its k-mesh, at points where the ground state's bands lie at or near their edges, and where its own levels pointed to a narrower gap. So a place that symmetry doesn't fix is usually taken from those bands, and is only rough.", "The change that spin–orbit coupling makes to the gap is from HSE06 made self-consistent with it.", "In our tests on five halides of Tl or Pb, HSE06's gap with the coupling was 0.4 to 1.0 eV narrower than the measured one.", "Coordinates of k are in the reciprocal axes of the conventional cell."], "caution": "The crystal's structure or ground state is in some doubt; see the notes after the results.", "values": {"band_gap_eV": 1.87, "gap_type": "indirect", "valence_top_at": "zone-boundary point k = (0, 1, 0)", "conduction_bottom_at": "near k = (0.5, 0.01, 0.46)", "least_direct_gap_eV": 2.21, "least_direct_gap_at": "zone-boundary point k = (0, 1, 0)", "band_gap_with_spin_orbit_eV": 1.78, "least_direct_gap_with_spin_orbit_eV": 2.1}, "structure": {"cell": {"a": 9.85, "b": 9.74, "c": 7.547}, "sites": [["Tl", "2a", 0, 0, 0], ["Tl", "8f", 0.2532, 0.1851, 0.4156], ["Sb", "2b", 0.5, 0, 0.8638], ["S", "4c", 0.2996, 0, 0.0333], ["S", "4e", 0.5, 0.1999, 0.6927], ["Cl", "4d", 0, 0.1993, 0.6959]], "relaxed_in": "r²SCAN+rVV10", "starting_structure": "a calculated one from the Alexandria database"}, "ground_state": {"method": "r²SCAN+rVV10", "program": "dft", "energy_above_hull_meV_per_atom": 43, "band_gap_eV": 1.47, "band_gap_with_spin_orbit_eV": 1.39, "magnetic_order": "none"}, "notes_on_the_results": {"notes": ["The remaining notes are on the crystal's structure and ground state.", "The crystal's relaxation moved far from the starting structure."]}, "run_times": {"this_property": ["HSE06 single point with band energies, 2 runs (12 atoms): 24 s (16 k-points, bands at 1 k-point) and 70 s (63 k-points, bands at 8 k-points) on 16 vCPUs (Intel Xeon).", "HSE06+SOC single point with band energies (12 atoms, 16 k-points, bands at 1 k-point): 2.2 min on 16 vCPUs (Intel Xeon).", "Together these used 60 vCPU-minutes."]}}